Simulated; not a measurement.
{"formula": "C22H26N4O2S2", "space_group": "P-1", "property": "refractive index and optical absorption", "method": {"name": "r²SCAN+rVV10 by independent particles, moved to HSE06's gap, without excitons, local fields, phonons or spin–orbit coupling", "program": "dft", "known_error": "In our tests on three crystals of molecules or rare-gas atoms the refractive index was 6 to 9% too high, partly because their relaxed cells are denser than the measured ones."}, "notes": ["Local fields, which are strong in a molecule or a molecular ion, would lower the index most along its bonds, and can halve the birefringence, though they hardly changed a carbonate's.", "The onsets rest on HSE06's gap, which is too narrow in such crystals, and leave out excitons, which lower a real edge and so take back much of that error, or reverse it. In our two tests, that gap lay 0.3 and 0.4 eV above the measured edge of absorption.", "Coordinates of k are in the reciprocal axes of the conventional cell.", "The remaining notes are on the crystal's structure and ground state.", "In a crystal of molecules, the gap in r²SCAN+rVV10 was typically 35 to 45% narrower than by G₀W₀ in our tests."], "values": {"refractive_index_at_long_wavelengths": 1.8, "electronic_permittivity": 3.23, "refractive_index_at_589_nm": 1.85, "refractive_index_at_589_nm_by_polarisation": {"at 37° from a": 1.62, "at 29° from c": 1.94, "at 27° from b": 1.97}, "birefringence_at_long_wavelengths": 0.299, "birefringence_at_589_nm": 0.343, "abbe_number": 20, "onset_of_direct_absorption_at_1_per_μm_eV": 3.9, "onset_above_band_gap_eV": 0.24, "onset_of_direct_absorption_at_10_per_μm_eV": 4.13, "direct_absorption_at_589_nm_per_μm": 0, "efficiency_of_an_ideal_solar_cell_0.5_μm_thick_by_direct_absorption_percent": 0.2}, "structure": {"cell": {"a": 4.685, "b": 9.956, "c": 11.182, "alpha": 96.64, "beta": 95.59, "gamma": 88.99}, "sites": [["C", "2i", 0.0312, 0.2198, 0.3772], ["C", "2i", 0.0323, 0.8106, 0.1061], ["C", "2i", 0.0614, 0.4294, 0.9855], ["C", "2i", 0.057, 0.5251, 0.6996], ["C", "2i", 0.1629, 0.4538, 0.3892], ["C", "2i", 0.1633, 0.6714, 0.0748], ["C", "2i", 0.1828, 0.7607, 0.7152], ["C", "2i", 0.2062, 0.3267, 0.4278], ["C", "2i", 0.2264, 0.6324, 0.7532], ["C", "2i", 0.3546, 0.9323, 0.2681], ["C", "2i", 0.3687, 0.8718, 0.776], ["H", "2i", 0.0667, 0.1211, 0.4083], ["H", "2i", 0.0807, 0.1545, 0.9749], ["H", "2i", 0.1207, 0.1933, 0.8265], ["H", "2i", 0.0958, 0.4241, 0.7252], ["H", "2i", 0.1587, 0.393, 0.0691], ["H", "2i", 0.2356, 0.4342, 0.9275], ["H", "2i", 0.2683, 0.636, 0.1574], ["H", "2i", 0.2956, 0.5382, 0.4299], ["H", "2i", 0.3292, 0.6816, 0.0143], ["H", "2i", 0.3317, 0.9681, 0.0952], ["H", "2i", 0.3731, 0.3091, 0.4985], ["H", "2i", 0.3758, 0.9498, 0.6132], ["H", "2i", 0.3983, 0.618, 0.8227], ["O", "2i", 0.455, 0.8773, 0.8841], ["N", "2i", 0.2476, 0.9112, 0.1532], ["N", "2i", 0.4418, 0.9659, 0.7032], ["S", "2i", 0.2526, 0.8494, 0.3794]], "relaxed_in": "r²SCAN+rVV10", "starting_structure": "a measured one from the Crystallography Open Database"}, "ground_state": {"method": "r²SCAN+rVV10", "program": "dft", "energy_above_hull_meV_per_atom": 147, "magnetic_order": "none"}, "notes_on_the_results": {"notes": ["Every transition is moved up by 0.86 eV, which makes the least direct gap 3.66 eV, as in HSE06. That is also its band gap, to within 0.02 eV.", "The transition across r²SCAN+rVV10's least direct gap, at a point near k = (−0.02, 0.17, 0.14), is forbidden or nearly so: its Kane energy 2|p|²/m is under 0.01 eV. The first transition at that point whose mean Kane energy is 1 eV or more lies 1.07 eV higher.", "Some polarisation reaches 1 per μm at 3.87 eV, and at 4.15 eV all of them do, a spread of 0.28 eV. The first polarisation lies at 12° from c and the last at 44° from a, 83° apart.", "Up to 11 eV, the mean ε₂, smoothed by 0.1 eV, has 5 peaks, of which the lowest in energy and the most prominent are 1.7 at 4.2 eV, 2.3 at 4.7 eV, 3.2 at 5.4 eV and 2.3 at 6.7 eV.", "The remaining notes are on the crystal's structure and ground state.", "Its volume ends 6% smaller than in the measured structure from which it began. The calculation leaves out thermal and zero-point expansion."]}, "run_times": {"this_property": ["HSE06 single point with band energies (56 atoms, 20 k-points, bands at 8 k-points): 20 s on 32 vCPUs (Intel Xeon).", "r²SCAN+rVV10 single point with independent-particle optics (56 atoms, 32 k-points, 209 bands, k·p interpolation between the k-points): 39 s on 16 vCPUs (AMD EPYC).", "r²SCAN+rVV10 single point with independent-particle optics (56 atoms, 32 k-points, 1 k-point for the optics, 77 empty bands): 22 s on 16 vCPUs (AMD EPYC).", "Together these used 27 vCPU-minutes."]}}